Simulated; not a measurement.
{"reaction": "P(SiMe3)Cl2 → PCl2 + SiMe3", "what": "Loss of SiMe3 from dichloro(trimethylsilyl)phosphine as a radical, in the gas", "ligands": {"SiMe3": "trimethylsilyl"}, "about": "Each species is calculated as one uncharged molecule in vacuum, in its lowest form found, whatever its form in a real solid, liquid or vapour. Molecules are chosen to fill series, and some have never been made.", "series": ["Loss of SiMe3 from M(SiMe3)Cl2 as a radical, in the gas", "Loss of X from PCl2X as a radical, in the gas", "Loss of SiMe3 from P(SiMe3)Z2 as a radical, in the gas"], "method": {"program": "The DFT code, in Gaussian basis sets, with all electrons and scalar relativity (X2C).", "structures": "Shapes, conformers and spins were searched with the learned potential OrbMol-v2. The lowest few of each spin were then relaxed in PBE0-D3(BJ), which also gave the harmonic vibrations. That used x2c-TZVPPall on C and H, and the energies' basis on other atoms.", "energies": "Single points on those structures, each with a search for lower electronic states, in x2c-TZVPPall (quadruple zeta from K on) with added diffuse functions, and with no counterpoise correction. Open shells are unrestricted, and so is a singlet where that lowers it. Each species has the spin that is lowest in ωB97M-V, which is the main method. ωB97M(2) is a double hybrid.", "CCSD(T)": "On restricted Hartree–Fock orbitals, in x2c-TZVPPall, plus MP2's change on going to x2c-QZVPPall with added diffuse functions. Hf to Hg instead have cc-pwCVTZ-PP and cc-pwCVQZ-PP, with core potentials. The valence is correlated, with any shells just under it, and the rest is frozen. It isn't extrapolated to a complete basis.", "thermal_terms": "An ideal gas at 1 bar, of rigid rotors with PBE0-D3(BJ)'s unscaled harmonic vibrations. The entropy of modes under about 100 cm⁻¹ is damped by Grimme's formula. Only one conformer counts, so entropies and free energies of floppy molecules are rough. All the methods share these terms, and the spin–orbit shift.", "charges_and_bond_orders": "Intrinsic charges and spin populations come from the DFT code's own form of intrinsic atomic orbitals, and bond orders are Wiberg–Mayer indices in similar orbitals.", "spin_orbit_coupling": "Only degenerate radicals' first-order lowering is counted, from their PBE0 orbitals, or for a free atom from the DFT code's built-in PBE atom."}, "check_against_measurements": "On 36 measured main-group bond enthalpies (nearly all to H, halogens or alkyls, and none of them to Ga or In), ωB97M-V is off by a mean of 10 kJ/mol (3.1%), and passes the marks that were set beforehand. Its changes between like molecules are 18% off, and 40 of the 40 clear ones have the right sign. The other methods' mean errors are PBE0-D3(BJ) 4.7% on 39, r²SCAN-D4 5.4% on 39, ωB97M(2) 3.3%, CCSD(T) 3.3% on 38. Cases that the two ωB97M functionals were probably fitted to don't count for those.", "check_of_the_search": "Of 139 random reactions that were searched again, with 2.5 times the effort and other random starts, 0 of 263 species and 2 of 32 saddles came out over 4 kJ/mol lower. The largest fall in a barrier was 41 kJ/mol (13%). The reaction enthalpies moved by a mean of 0.1 kJ/mol (0.04%). That leaves out 1 whose repeat hadn't ended.", "products_less_reactants": {"enthalpy_at_298_K_kJ_per_mol": {"ωB97M-V": 289.8, "PBE0-D3(BJ)": 272.5, "r²SCAN-D4": 259.1, "ωB97M(2)": 287.3, "CCSD(T)": 282.0}, "agreement": "The 5 values agree on its sign. They span 31 kJ/mol, or 11% of ωB97M-V's.", "its_parts_kJ_per_mol": {"ωB97M-V electronic energy": 297.5, "spin–orbit shift": 0.0, "PBE0-D3(BJ) zero-point energy": -8.0, "heating to 298 K": 0.2}, "PBE0-D3(BJ)_entropy_at_298_K_J_per_mol_K": 177, "ωB97M-V_Gibbs_energy_at_1_bar_kJ_per_mol": {"298 K": 237, "500 K": 200, "700 K": 163}, "D3(BJ)_dispersion's_part_of_PBE0's_value_kJ_per_mol": 18.6}, "the_broken_bond_in_PBE0-D3(BJ)": {"ligand": "SiMe3", "distances_Å": {"P–Si": 2.297}, "bond_order": 0.87, "relaxed_force_constant_N_per_m": 164, "ligand's_intrinsic_charge_e": 0.21, "ligand's_Bader_charge_e": 0.66, "electronic_energy_to_part_the_unrelaxed_fragments_kJ_per_mol": 283, "their_relaxation_afterwards_kJ_per_mol": {"the rest": -2, "the ligand": -1}}, "ceilings_on_the_rate": {"method": "A rough ceiling, as no path was searched: the equilibrium constant, times the rate at which the two products would rejoin if every collision of hard spheres 5 Å across did so, and at most kT/h. A barrier to rejoining, a change of spin or the need to line up makes the real rate lower, perhaps by powers of ten. It's the forward rate alone, in the high-pressure limit, so a small molecule at a reactor's pressure can be far slower, and a surface far faster. The rates aren't checked against measurements, and an error of 10 kJ/mol changes one 8-fold at 300 °C. The methods share their entropies, whose error can be tenfold too, and isn't in the spread.", "200 °C": {"log10_of_the_rate_per_s": {"ωB97M-V": -12.8, "PBE0-D3(BJ)": -10.9, "r²SCAN-D4": -9.4, "ωB97M(2)": -12.6, "CCSD(T)": -12.0}, "spread_across_methods_in_powers_of_ten": 3.4, "in_ωB97M-V": {"set_by": "the products' parting", "ΔH_kJ_per_mol": 287, "log10_of_the_prefactor_of_exp(−ΔH/RT)_per_s": 18.9}}, "300 °C": {"log10_of_the_rate_per_s": {"ωB97M-V": -7.3, "PBE0-D3(BJ)": -5.7, "r²SCAN-D4": -4.5, "ωB97M(2)": -7.0, "CCSD(T)": -6.6}, "spread_across_methods_in_powers_of_ten": 2.8, "in_ωB97M-V": {"set_by": "the products' parting", "ΔH_kJ_per_mol": 286, "log10_of_the_prefactor_of_exp(−ΔH/RT)_per_s": 18.8}}, "400 °C": {"log10_of_the_rate_per_s": {"ωB97M-V": -3.4, "PBE0-D3(BJ)": -2.0, "r²SCAN-D4": -1.0, "ωB97M(2)": -3.2, "CCSD(T)": -2.8}, "spread_across_methods_in_powers_of_ten": 2.4, "in_ωB97M-V": {"set_by": "the products' parting", "ΔH_kJ_per_mol": 284, "log10_of_the_prefactor_of_exp(−ΔH/RT)_per_s": 18.7}}}, "species": [{"species": "P(SiMe3)Cl2", "name": "dichloro(trimethylsilyl)phosphine", "formula": "C3H9Cl2PSi", "spin": "singlet", "starts_relaxed": {"by the learned potential": 24, "by DFT, until clearly higher": 1}, "in_PBE0-D3(BJ)": {"bonds_to_the_centre": [{"ligand": "SiMe3", "count": 1, "distances_Å": {"P–Si": 2.297}, "bond_order": 0.87, "relaxed_force_constant_N_per_m": 164, "ligand's_intrinsic_charge_e": 0.21}, {"ligand": "Cl", "count": 2, "distances_Å": {"P–Cl": 2.072}, "bond_order": 0.91, "relaxed_force_constant_N_per_m": 234, "ligand's_intrinsic_charge_e": -0.27}], "angles_degrees": {"Cl–P–Cl": [102], "Cl–P–Si": [97]}, "centre's_charge_e": {"intrinsic": 0.32, "Bader": 0.49}, "dipole_moment_D": 2.87, "highest_filled_level_eV": -6.76, "orbital_gap_eV": 5.6, "zero_point_energy_kJ_per_mol": 303.0, "entropy_at_298_K_J_per_mol_K": 447, "strongest_harmonic_infrared_bands_[cm⁻¹,km/mol]": [[497, 111], [756, 24], [864, 306], [1272, 77], [1451, 14]], "atoms_Å": "P 0.000 0.000 0.000; C -3.238 0.283 -0.680; Si -1.740 -0.591 -1.377; C -1.889 -2.447 -1.214; C -1.380 -0.070 -3.130; H -3.112 1.367 -0.720; H -3.420 -0.002 0.358; H -4.127 0.025 -1.260; H -0.981 -2.944 -1.561; H -2.067 -2.745 -0.179; H -2.725 -2.811 -1.816; H -2.212 -0.350 -3.781; H -1.242 1.010 -3.194; H -0.475 -0.554 -3.501; Cl 0.101 1.990 -0.568; Cl 1.510 -0.860 -1.128"}}, {"species": "PCl2", "name": "phosphorus dichloride", "formula": "Cl2P", "spin": "doublet", "⟨S²⟩_in_ωB97M-V": 0.753, "starts_relaxed": {"by the learned potential": 8, "by DFT, until clearly higher": 3}, "in_PBE0-D3(BJ)": {"bonds_to_the_centre": [{"ligand": "Cl", "count": 2, "distances_Å": {"P–Cl": 2.034}, "bond_order": 1.05, "relaxed_force_constant_N_per_m": 269, "ligand's_intrinsic_charge_e": -0.21}], "angles_degrees": {"Cl–P–Cl": [102]}, "centre's_charge_e": {"intrinsic": 0.42, "Bader": 1.13}, "centre's_intrinsic_spin_population": 0.84, "dipole_moment_D": 0.57, "highest_filled_level_eV": -6.64, "orbital_gap_eV": 3.46, "zero_point_energy_kJ_per_mol": 7.6, "entropy_at_298_K_J_per_mol_K": 287, "strongest_harmonic_infrared_bands_[cm⁻¹,km/mol]": [[207, 1], [524, 145], [534, 38]], "atoms_Å": "P 0.000 0.000 0.000; Cl -0.631 -0.293 1.912; Cl 1.690 -1.129 -0.078"}}, {"species": "SiMe3", "name": "trimethylsilyl radical", "formula": "C3H9Si", "smiles": "C[Si](C)C", "spin": "doublet", "⟨S²⟩_in_ωB97M-V": 0.751}], "run_times": ["search over shapes, conformers and spins, with the learned potential OrbMol-v2, 3 runs (3 to 16 atoms): 11 to 54 s each on 4 vCPUs (AMD EPYC).", "PBE0-D3(BJ) relaxations and vibrations, in the DFT code (16 atoms): 105 s on 8 vCPUs (AMD EPYC).", "single points in four functionals, with PBE0's charges and bond orders, in the DFT code (16 atoms): 100 s on 8 vCPUs (AMD EPYC).", "PBE0-D3(BJ) relaxations and vibrations, in the DFT code, 2 runs (3 to 13 atoms): 29 to 36 s each on 4 vCPUs (AMD EPYC).", "single points in four functionals, with PBE0's charges and bond orders, in the DFT code, 2 runs (3 to 13 atoms): 11 to 38 s each on 4 vCPUs (AMD EPYC).", "CCSD(T) in a triple-zeta basis, and MP2 in a quadruple-zeta one, in the DFT code, 2 runs (13 to 16 atoms): 49 to 188 s each on 16 vCPUs (AMD EPYC).", "CCSD(T) in a triple-zeta basis, and MP2 in a quadruple-zeta one, in the DFT code (3 atoms): 9 s on 4 vCPUs (AMD EPYC).", "PBE0-D3(BJ) single points of the two unrelaxed fragments, in the DFT code (3 atoms): 8 s on 4 vCPUs (AMD EPYC)."]}